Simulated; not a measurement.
{"material": "amorphous SiO₂/largely crystalline HfO₂ with an oxide layer of 75% Nb and 25% Li", "family": "dipole layers between amorphous silica and largely crystalline hafnia", "design": {"dopant": "Li", "codopant": "Nb", "share": 75}, "added_cations_1e14_per_cm2": {"Li": 1.81, "Nb": 5.44}, "method": "Learned potentials made this structure. NEP89 quenched the two films, and PET-MAD relaxed them, and then, with every mass set to 25 u, melted the middle of the stack at 5000 K, held it at 3200 K for 4.5 ps, cooled it to 1400 K in 9 ps and then to 100 K, and relaxed it. r²SCAN at 500 eV (PAW, Γ point, dipole correction) then relaxed it for up to 12 steps, towards 0.12 eV/Å. Atoms tagged 0 stayed where the potentials put them, and those tagged 2 moved as one body. The undoped stacks' and crystalline oxides' values were calculated beforehand in the DFT code, with the same PAW files. A threshold shift is the vacuum step of a blank, which is the same stack with a layer of HfO₂, less this stack's.", "check_against_measurements": "This method missed its check: for six elements, differences between mean shifts were 0.32 V off, where 0.25 was allowed and predicting no change gives 0.44. That supports a large change's direction, and not its size. The other quantities are unchecked. No measured shift was compared for Li. No measured shift was compared for Nb.", "limits": "There is no silicon channel, gate metal or fixed charge, and the layer was put at the interface by hand. The potentials have no explicit long-range electrostatics. PET-MAD's energies favour large dipoles more than r²SCAN's do, so it probably exaggerates differences between layers. The slab's free faces can set its gap. The melt's height is fixed by an assumed volume for each oxide, which the added thickness mostly repeats.", "note": "This is one small glass. Its step scatters from glass to glass by 0.6 to 1.2 V, depending on the layer, so only the mean of many is a prediction. A state's shares are as the DFT code divides it among the atoms, and another division would give other shares.", "zero_of_the_shifts": "The blank only adds HfO₂ to HfO₂, which should shift nothing, yet its vacuum step lies 0.26 ± 0.05 V from that of the stack with no layer, for an unknown cause. So the zero of these shifts is unsure by about that much, and those from the blank were mostly more negative than the measured ones.", "threshold_shift_of_all_cells_V": {"mean": -0.38, "standard_error": 0.066, "cells": 128, "mean_from_the_stack_with_no_layer": -0.116}, "r2SCAN": {"vacuum_step_hafnia_less_silica_eV": -0.712, "slab_gap_eV": 3.12, "highest_filled_state_shares": {"O": 0.94, "Si": 0.0, "Hf": 0.06, "Nb": 0.0, "Li": 0.0}, "lowest_empty_state_shares": {"O": 0.33, "Si": 0.01, "Hf": 0.03, "Nb": 0.63, "Li": 0.0}, "threshold_shift_V": -0.378, "largest_force_left_eV_per_angstrom": 0.09, "dopants": {"Li": {"effective_coordination_number": 2.83, "oxygen_bond_angstrom": 1.947, "share_of_its_oxygens_on_Si": 0.57, "share_of_its_oxygens_on_Hf": 0.43}, "Nb": {"effective_coordination_number": 4.52, "oxygen_bond_angstrom": 1.911, "share_of_its_oxygens_on_Si": 0.39, "share_of_its_oxygens_on_Hf": 0.57}}, "Si_O_Si_bridges": 41, "oxygens_on_one_Si": 14, "O_O_bonds": 0}, "structure_from_the_learned_potentials": {"cell_angstrom": [10.5, 10.5, 30.0], "elements": "O O O Si O O Si Si O O O O O O Si O O Si Si O O O Si O O Si Si Si Si O O O Si Si O O O O O O O O O Si O Si O O O O O O Si Si Si O Si O Si O Si O O Si O Si Si O O O O O O O Hf Hf O O O Hf O O O Hf O Hf Hf O O O O Hf O Hf O O Hf O Hf O Hf O O Hf O Hf O O O O O O Hf O O O O Hf Hf Hf O O O O O Hf O Hf O O O Hf Hf Hf O O Hf O Hf O O O O O O O Nb O Nb O O Nb O O O O O O Li Li O O Nb O O Nb Nb O", "tags": "010101000100110001111001111100000010100001110011001100111000000011110011212111122111122221111111211112222122122221112211222111121211211221221121111111111111111111111111", "positions_angstrom": [[1.491, 1.993, 9.101], [1.739, 4.245, 10.361], [9.067, 2.102, 5.595], [0.49, 7.782, 16.346], [9.126, 8.83, 7.752], [1.188, 6.3, 11.916], [10.117, 4.784, 8.476], [3.852, 3.66, 6.764], [1.049, 8.034, 7.819], [5.142, 8.459, 10.34], [8.272, 7.332, 5.752], [5.706, 0.946, 8.322], [7.592, 2.227, 9.892], [0.231, 10.183, 9.245], [5.2, 6.271, 7.378], [8.322, 10.027, 5.557], [3.523, 3.583, 8.324], [0.73, 0.955, 10.065], [1.793, 4.829, 11.881], [0.811, 4.113, 12.978], [7.428, 2.517, 14.499], [2.605, 4.09, 5.851], [10.39, 8.672, 8.755], [1.144, 8.791, 12.286], [6.866, 5.018, 13.133], [3.929, 3.104, 12.227], [6.273, 9.332, 11.057], [8.878, 2.949, 10.589], [1.323, 4.971, 6.226], [8.034, 4.657, 5.949], [4.728, 7.453, 6.372], [4.507, 6.543, 8.826], [7.152, 0.854, 9.073], [3.943, 8.838, 6.668], [2.616, 7.739, 10.344], [4.949, 4.838, 6.674], [9.564, 4.347, 9.989], [9.481, 3.463, 7.772], [6.614, 1.457, 5.876], [8.233, 0.871, 7.854], [0.058, 4.29, 5.486], [7.286, 10.017, 9.97], [3.37, 4.645, 12.304], [3.938, 7.911, 9.466], [1.112, 4.947, 7.854], [1.286, 8.006, 6.207], [1.747, 0.563, 11.257], [3.637, 2.571, 10.712], [4.82, 10.1, 6.242], [6.773, 6.34, 7.639], [5.383, 2.573, 12.657], [10.438, 7.773, 10.112], [9.26, 3.594, 6.155], [5.319, 1.043, 6.731], [2.618, 3.101, 9.568], [6.379, 6.505, 17.511], [1.78, 10.222, 12.651], [9.29, 6.03, 7.837], [9.034, 8.709, 6.128], [0.013, 8.662, 5.478], [8.076, 6.075, 6.756], [2.578, 8.879, 5.818], [1.52, 6.485, 5.729], [8.101, 0.973, 6.231], [7.046, 8.291, 12.045], [1.219, 7.686, 11.133], [7.815, 3.751, 13.501], [10.037, 1.798, 10.786], [3.565, 8.89, 8.247], [4.25, 2.17, 6.335], [0.701, 0.469, 13.626], [8.511, 3.238, 12.139], [6.85, 5.359, 23.815], [4.811, 0.494, 17.857], [4.138, 5.596, 23.915], [1.734, 8.27, 19.552], [1.139, 2.992, 18.718], [0.237, 0.019, 17.53], [4.066, 8.304, 19.356], [4.254, 1.693, 23.954], [8.162, 0.244, 23.957], [4.564, 5.119, 19.159], [7.142, 3.826, 20.589], [4.209, 10.288, 19.744], [6.994, 9.396, 16.614], [6.919, 7.286, 23.129], [1.356, 3.552, 22.346], [5.216, 7.309, 24.348], [10.435, 3.476, 23.934], [10.056, 4.408, 16.763], [1.036, 9.046, 15.475], [0.981, 0.912, 19.229], [2.331, 0.909, 16.117], [8.599, 7.428, 20.334], [8.148, 1.441, 21.637], [3.682, 3.118, 17.233], [9.512, 9.067, 23.75], [2.595, 7.053, 20.99], [4.552, 6.662, 20.362], [6.162, 0.36, 20.318], [8.694, 10.29, 17.665], [7.978, 8.044, 24.522], [8.265, 6.169, 21.984], [9.128, 5.096, 23.509], [5.645, 1.943, 22.522], [7.472, 1.864, 19.795], [2.668, 2.103, 22.873], [4.848, 5.383, 22.1], [8.157, 8.662, 18.793], [2.284, 5.009, 23.352], [2.932, 10.485, 24.114], [8.437, 9.0, 22.04], [6.34, 3.865, 22.367], [0.728, 2.646, 15.232], [3.437, 9.824, 21.688], [8.633, 3.296, 18.565], [10.211, 6.756, 23.995], [4.127, 8.923, 23.584], [6.672, 4.888, 18.759], [2.858, 2.719, 15.389], [4.585, 3.644, 24.429], [5.446, 0.004, 24.075], [7.973, 3.283, 23.413], [3.015, 1.527, 19.989], [0.07, 7.369, 20.388], [8.44, 3.017, 16.267], [0.876, 9.964, 20.57], [9.339, 1.788, 23.291], [2.328, 4.228, 20.693], [0.16, 0.338, 23.902], [2.397, 10.019, 18.691], [3.297, 3.367, 19.262], [6.782, 0.103, 22.449], [10.163, 4.455, 18.7], [8.685, 5.838, 18.96], [2.831, 7.336, 23.81], [1.641, 0.207, 22.381], [1.229, 7.431, 17.746], [1.247, 6.814, 22.603], [5.752, 8.757, 22.181], [0.355, 1.82, 21.694], [0.008, 5.072, 21.934], [0.789, 8.783, 22.718], [9.448, 8.263, 16.666], [4.782, 1.879, 15.3], [3.263, 10.148, 13.287], [0.519, 4.654, 14.904], [0.378, 6.505, 15.325], [0.665, 0.426, 15.608], [6.099, 10.308, 14.26], [8.986, 4.315, 14.539], [6.562, 6.926, 13.36], [5.519, 0.083, 11.721], [3.029, 2.311, 13.364], [7.54, 7.179, 14.952], [6.521, 6.641, 20.177], [9.198, 0.862, 19.274], [7.321, 1.407, 17.478], [0.318, 2.236, 12.892], [7.665, 0.597, 14.706], [4.91, 7.14, 13.691], [5.57, 2.82, 18.985], [7.548, 7.709, 16.789], [9.204, 0.97, 15.838], [6.74, 3.867, 16.863], [5.418, 2.01, 17.13], [4.888, 0.732, 13.404], [2.323, 4.672, 15.25]]}, "structure_after_r2SCAN": {"cell_angstrom": [10.5, 10.5, 30.0], "elements": "O O O Si O O Si Si O O O O O O Si O O Si Si O O O Si O O Si Si Si Si O O O Si Si O O O O O O O O O Si O Si O O O O O O Si Si Si O Si O Si O Si O O Si O Si Si O O O O O O O Hf Hf O O O Hf O O O Hf O Hf Hf O O O O Hf O Hf O O Hf O Hf O Hf O O Hf O Hf O O O O O O Hf O O O O Hf Hf Hf O O O O O Hf O Hf O O O Hf Hf Hf O O Hf O Hf O O O O O O O Nb O Nb O O Nb O O O O O O Li Li O O Nb O O Nb Nb O", "tags": "010101000100110001111001111100000010100001110011001100111000000011110011212111122111122221111111211112222122122221112211222111121211211221221121111111111111111111111111", "positions_angstrom": [[1.491, 1.993, 9.101], [1.734, 4.254, 10.356], [9.067, 2.102, 5.595], [0.448, 7.824, 16.356], [9.126, 8.83, 7.752], [1.189, 6.314, 11.911], [10.117, 4.784, 8.476], [3.852, 3.66, 6.764], [1.049, 8.034, 7.819], [5.137, 8.475, 10.345], [8.272, 7.332, 5.752], [5.706, 0.946, 8.322], [7.585, 2.232, 9.887], [0.234, 10.185, 9.242], [5.2, 6.271, 7.378], [8.322, 10.027, 5.557], [3.523, 3.583, 8.324], [0.726, 0.96, 10.069], [1.79, 4.842, 11.88], [0.798, 4.142, 12.975], [7.402, 2.563, 14.511], [2.605, 4.09, 5.851], [10.39, 8.672, 8.755], [1.145, 8.81, 12.288], [6.867, 5.049, 13.115], [3.914, 3.118, 12.227], [6.262, 9.353, 11.073], [8.87, 2.953, 10.594], [1.323, 4.971, 6.226], [8.034, 4.657, 5.949], [4.728, 7.453, 6.372], [4.507, 6.543, 8.826], [7.152, 0.854, 9.073], [3.943, 8.838, 6.668], [2.612, 7.748, 10.339], [4.949, 4.838, 6.674], [9.556, 4.351, 9.986], [9.481, 3.463, 7.772], [6.614, 1.457, 5.876], [8.233, 0.871, 7.854], [0.058, 4.29, 5.486], [7.279, 10.023, 9.973], [3.371, 4.664, 12.286], [3.939, 7.916, 9.471], [1.112, 4.947, 7.854], [1.286, 8.006, 6.207], [1.741, 0.574, 11.261], [3.632, 2.578, 10.711], [4.82, 10.1, 6.242], [6.773, 6.34, 7.639], [5.366, 2.593, 12.665], [10.437, 7.778, 10.113], [9.26, 3.594, 6.155], [5.319, 1.043, 6.731], [2.612, 3.105, 9.57], [6.325, 6.555, 17.524], [1.771, 10.248, 12.666], [9.29, 6.03, 7.837], [9.034, 8.709, 6.128], [0.013, 8.662, 5.478], [8.076, 6.075, 6.756], [2.578, 8.879, 5.818], [1.52, 6.485, 5.729], [8.101, 0.973, 6.231], [7.05, 8.325, 12.057], [1.221, 7.702, 11.138], [7.806, 3.784, 13.5], [10.025, 1.8, 10.778], [3.565, 8.89, 8.247], [4.25, 2.17, 6.335], [0.69, 0.496, 13.636], [8.497, 3.244, 12.139], [6.806, 5.407, 23.833], [4.785, 0.552, 17.871], [4.094, 5.644, 23.933], [1.698, 8.326, 19.566], [1.102, 3.053, 18.722], [0.208, 0.058, 17.548], [4.017, 8.351, 19.382], [4.21, 1.741, 23.972], [8.118, 0.292, 23.975], [4.508, 5.168, 19.156], [7.088, 3.87, 20.604], [4.168, 10.333, 19.761], [6.952, 9.453, 16.631], [6.875, 7.334, 23.146], [1.312, 3.6, 22.364], [5.172, 7.357, 24.366], [10.392, 3.524, 23.952], [10.027, 4.445, 16.77], [1.024, 9.079, 15.492], [0.935, 0.967, 19.246], [2.306, 0.956, 16.131], [8.552, 7.472, 20.349], [8.108, 1.498, 21.648], [3.653, 3.163, 17.226], [9.468, 9.114, 23.768], [2.545, 7.106, 21.016], [4.496, 6.693, 20.379], [6.121, 0.415, 20.34], [8.668, 10.333, 17.676], [7.934, 8.092, 24.539], [8.221, 6.217, 22.002], [9.084, 5.144, 23.527], [5.601, 1.99, 22.539], [7.434, 1.911, 19.815], [2.624, 2.15, 22.891], [4.804, 5.431, 22.118], [8.122, 8.699, 18.794], [2.24, 5.056, 23.37], [2.889, 10.533, 24.132], [8.393, 9.048, 22.058], [6.296, 3.912, 22.385], [0.7, 2.693, 15.246], [3.391, 9.877, 21.693], [8.612, 3.332, 18.585], [10.167, 6.804, 24.012], [4.083, 8.971, 23.602], [6.617, 4.941, 18.77], [2.843, 2.754, 15.39], [4.541, 3.691, 24.447], [5.402, 0.052, 24.093], [7.929, 3.331, 23.431], [2.99, 1.58, 19.99], [0.02, 7.416, 20.367], [8.42, 3.067, 16.283], [0.834, 10.014, 20.579], [9.295, 1.836, 23.309], [2.298, 4.265, 20.707], [0.116, 0.386, 23.92], [2.362, 10.073, 18.707], [3.244, 3.414, 19.261], [6.738, 0.151, 22.467], [10.116, 4.507, 18.709], [8.626, 5.886, 18.96], [2.787, 7.384, 23.828], [1.597, 0.254, 22.399], [1.177, 7.475, 17.761], [1.204, 6.861, 22.621], [5.709, 8.805, 22.199], [0.313, 1.869, 21.709], [-0.036, 5.118, 21.945], [0.746, 8.83, 22.735], [9.409, 8.318, 16.663], [4.755, 1.913, 15.301], [3.252, 10.184, 13.306], [0.504, 4.692, 14.91], [0.342, 6.536, 15.353], [0.643, 0.454, 15.631], [6.104, 10.329, 14.265], [8.984, 4.348, 14.524], [6.565, 6.954, 13.37], [5.51, 0.108, 11.731], [3.001, 2.341, 13.358], [7.493, 7.22, 14.982], [6.467, 6.692, 20.191], [9.165, 0.906, 19.282], [7.297, 1.451, 17.467], [0.314, 2.273, 12.944], [7.682, 0.654, 14.685], [4.906, 7.139, 13.67], [5.54, 2.871, 18.985], [7.496, 7.767, 16.827], [9.198, 1.025, 15.848], [6.725, 3.916, 16.875], [5.4, 2.057, 17.142], [4.887, 0.754, 13.431], [2.306, 4.709, 15.249]]}, "run_times": ["melt and quench of 2 cells with the learned potential PET-MAD, 64 runs (168 atoms): 2,368 to 6,025 s each on 4 vCPUs (AMD EPYC, Intel Xeon).", "r²SCAN relaxation, 128 runs (168 atoms): 86 to 1,017 s each on 16 vCPUs (AMD EPYC, Intel Xeon).", "HSE06 single point, 4 runs (168 atoms): 381 to 480 s each on 16 vCPUs (AMD EPYC)."]}